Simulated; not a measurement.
{"formula": "VO(C5H14N2)(SeO3)2", "space_group": "P2_1", "property": "a calculation that gave no result", "of": {"calculation": "magnetocrystalline anisotropy", "settings": {"functional": "r2SCAN", "self-consistent": false}}, "method": {"name": "magnetocrystalline anisotropy, for the crystal as relaxed in r²SCAN+rVV10", "program": "dft"}, "notes": ["The remaining notes are on the crystal's structure and ground state.", "Without a U, the gap in r²SCAN+rVV10 of a compound with moments on an open d shell can be several times too narrow.", "r²SCAN+rVV10 can choose the wrong magnetic order, or give one to a crystal that really has none."], "caution": "The crystal's structure or ground state is in some doubt; see the notes after the results.", "structure": {"cell": {"a": 7.861, "b": 8.545, "c": 8.705, "beta": 90.24}, "sites": [["N", "2a", 0.0933, 0, 0.1793], ["N", "2a", 0.1093, 0.7464, 0.6985], ["H", "2a", 0.0572, 0.4986, 0.3809], ["H", "2a", 0.1018, 0.4732, 0.1863], ["H", "2a", 0.1156, 0.2081, 0.4244], ["H", "2a", 0.123, 0.5596, 0.9505], ["H", "2a", 0.1295, 0.9416, 0.2814], ["H", "2a", 0.1372, 0.3791, 0.8457], ["H", "2a", 0.1403, 0.2143, 0.0726], ["H", "2a", 0.1537, 0.5244, 0.602], ["H", "2a", 0.1548, 0.8057, 0.7962], ["H", "2a", 0.1543, 0.9365, 0.0899], ["H", "2a", 0.16, 0.8011, 0.5997], ["H", "2a", 0.2658, 0.4412, 0.3232], ["H", "2a", 0.2988, 0.1541, 0.205], ["H", "2a", 0.3136, 0.5923, 0.7298], ["V", "2a", 0.3978, 0.1477, 0.7498], ["C", "2a", 0.08, 0.2568, 0.3122], ["C", "2a", 0.0938, 0.5, 0.8426], ["C", "2a", 0.1302, 0.4276, 0.3007], ["C", "2a", 0.1619, 0.1611, 0.1854], ["C", "2a", 0.1768, 0.5846, 0.7107], ["O", "2a", 0.1945, 0.1587, 0.7593], ["O", "2a", 0.2223, 0.8725, 0.4364], ["O", "2a", 0.2476, 0.828, 0.9686], ["O", "2a", 0.4429, 0.9435, 0.6515], ["O", "2a", 0.4822, 0.0472, 0.9378], ["O", "2a", 0.4713, 0.2412, 0.5548], ["O", "2a", 0.4856, 0.3419, 0.8452], ["Se", "2a", 0.4296, 0.921, 0.4546], ["Se", "2a", 0.4604, 0.8473, 0.9623]], "relaxed_in": "r²SCAN+rVV10", "starting_structure": "a measured one from the Crystallography Open Database"}, "ground_state": {"method": "r²SCAN+rVV10", "program": "dft", "energy_above_hull_meV_per_atom": 220, "magnetic_order": "ferromagnetic", "kind_of_order_is_decided_in_this_method": false}, "notes_on_the_results": {"notes": ["The anisotropy is not settled, since second variation couldn't be solved, and self-consistent runs alone aren't made for an order of so low a symmetry. The finest k-mesh has 27 points, with a smearing of 0.05 eV.", "The remaining notes are on the crystal's structure and ground state.", "The magnetic order is undecided, since the lowest states are too close to rank with confidence."]}, "run_times": {"this_calculation": ["r²SCAN single point with force-theorem magnetic anisotropy, stopped by an error (62 atoms, 3×3×3 k-mesh, spin-polarised): 3.6 min on 16 vCPUs (AMD EPYC).", "r²SCAN single point (62 atoms, 3×3×3 k-mesh, spin-polarised): 59 s on 16 vCPUs (AMD EPYC).", "pymatgen, Ewald sums of magnetic dipoles: 2 s on 4 vCPUs (AMD EPYC).", "Together these used 74 vCPU-minutes."]}}